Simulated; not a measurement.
{"series": "an impurity on one Si site of amorphous Si₄O₅N₂ (at atom Si168) in a stack of Si₄O₅N₂ on Si(001), by its element", "what_changes": "its element", "about": "These values are gathered from the members' own records, and the series may have further members that aren't given here. A pair of members is compared in the methods that have both. The methods disagree on it if two put it in opposite orders, each by more than any stated margin, and it's otherwise too close to tell if one is within that margin. Signs are counted likewise. A percentage is null where the mean size is within the margin. Agreement between methods doesn't show that they're right.", "quantities": [{"quantity": "the formation energy of charge −1, in eV, with atoms exchanged with their elements and the Fermi level at the valence edge of Si"}, {"quantity": "the level +1/0, in eV over the valence edge of Si"}, {"quantity": "the level 0/−1, in eV over the valence edge of Si"}, {"quantity": "the formation energy of charge +1, in eV, with atoms exchanged with their elements and the Fermi level at the valence edge of Si"}, {"quantity": "the formation energy of charge 0, in eV, with atoms exchanged with their elements", "methods_and_checks": ["Plane-wave PAW DFT, with waves that fade out about a cutoff of 510 eV and end at 561, the one k-point (¼, ¼, ¼) and 0.01 eV of Gaussian smearing. The meta-GGA r²SCAN and the screened hybrid HSE06 each relaxed all the atoms, at a fixed lattice. Each cell is a periodic stack of 200 to 350 atoms or so, and a charge's images are corrected for in a model of layered dielectrics. Each charge has the lowest form that a search found near that site with the charge kept at the defect. Where a level lies outside the stack's gap, one of its charges is only metastable, and may lie several eV over a form that gives its carrier to the bands. A layer's band edges are calculated apart, in the same functional on a k-mesh, and lined up by the potential at its inner atoms. They are the bulk material's, and lack a thin layer's confinement, though a monolayer's are those of the lone sheet. A crystal's have r²SCAN's shift from spin–orbit coupling, which nothing else has, and a glass's lie in the tails of its bands. Against 10 measured levels of dangling bonds at Si and SiC under SiO₂, HSE06 was 0.58 eV off on average (28% of the gap). That failed our check, as it did no better between like cases than predicting no change. On Si its +1/0 levels were on average 0.31 eV too low (28%), and its 0/−1 levels 0.13 eV too high (12%). On SiC those of a C adatom over a second-layer C, which may not be the measured centre, were 2.01 eV too high (62%). Against 46 measured levels of main-group defects in bulk crystals, placed in the middle of such stacks' channels, HSE06 gave a value for 43, and was 0.13 eV off on average (7% of the gap). That missed our marks, but beat predicting no change between like cases. Against 24 measured levels of transition metals placed likewise, HSE06 was 0.18 eV off on average (13% of the gap). That passed our check. Against 9 measured levels in insulators, which are less surely assigned, HSE06 gave a value for 7, and was 0.54 eV off on average (8% of the insulator's calculated gap), mostly too low. That missed our marks, but beat predicting no change between like cases. Against 36 measured valence offsets at insulators, HSE06 was 0.73 eV off on average (36% of their size), mostly too low. That missed our marks, but beat predicting no change between like cases. HSE06's isotropic hyperfine couplings were a median of 22% from 9 measured ones. That missed our marks, but beat predicting no change between like cases."], "members": [{"member": "As in place of Si, 1.6 Å into the amorphous Si₄O₅N₂ from interface 2, Si(001) under Si₄O₅N₂ (at Si168, which was bonded to three O and one N)", "note": "In HSE06 these atoms have left their sites in the clean stack, by up to 3.3 Å: in charge +1, O201 and O225; in charge 0 and −1, O201. The energies and levels of such a charge include that rearrangement. A cell of twice the area moves HSE06's energy of charge +1 by -0.21 eV, so the values aren't converged to better than that.", "HSE06": 4.75, "r²SCAN": 4.75}, {"member": "C in place of Si, 1.5 Å into the amorphous Si₄O₅N₂ from interface 2, Si(001) under Si₄O₅N₂ (at Si168, which was bonded to three O and one N)", "HSE06": 6.43, "r²SCAN": 6.66}, {"member": "Ge in place of Si, 1.4 Å into the amorphous Si₄O₅N₂ from interface 2, Si(001) under Si₄O₅N₂ (at Si168, which was bonded to three O and one N)", "HSE06": 3.34, "r²SCAN": 3.4}, {"member": "Hf in place of Si, 1.7 Å into the amorphous Si₄O₅N₂ from interface 2, Si(001) under Si₄O₅N₂ (at Si168, which was bonded to three O and one N)", "HSE06": -0.12, "r²SCAN": -0.18}, {"member": "La in place of Si, 1.5 Å into the amorphous Si₄O₅N₂ from interface 2, Si(001) under Si₄O₅N₂ (at Si168, which was bonded to three O and one N)"}, {"member": "P in place of Si, 1.6 Å into the amorphous Si₄O₅N₂ from interface 2, Si(001) under Si₄O₅N₂ (at Si168, which was bonded to three O and one N)", "note": "In HSE06 these atoms have left their sites in the clean stack, by up to 3.3 Å: in charge 0 and −1, O201. The energies and levels of such a charge include that rearrangement.", "HSE06": 3.7, "r²SCAN": 3.74}, {"member": "Sb in place of Si, 1.2 Å into the amorphous Si₄O₅N₂ from interface 2, Si(001) under Si₄O₅N₂ (at Si168, which was bonded to three O and one N)", "note": "In charge 0 and −1 the atoms ended in different forms in HSE06 and r²SCAN, so part of their difference is one of structure. A cell of twice the area moves HSE06's energy of charge +1 by -0.16 eV and 0 by -0.19 eV, so the values aren't converged to better than that.", "HSE06": 5.03, "r²SCAN": 4.93}, {"member": "Sn in place of Si, 1.2 Å into the amorphous Si₄O₅N₂ from interface 2, Si(001) under Si₄O₅N₂ (at Si168, which was bonded to three O and one N)", "note": "In HSE06 these atoms have left their sites in the clean stack, by up to 3.2 Å: in charge 0 and −2, O201. The energies and levels of such a charge include that rearrangement. ", "HSE06": 3.44, "r²SCAN": 3.33}, {"member": "Ti in place of Si, 1.5 Å into the amorphous Si₄O₅N₂ from interface 2, Si(001) under Si₄O₅N₂ (at Si168, which was bonded to three O and one N)", "HSE06": -0.17, "r²SCAN": -0.05}, {"member": "W in place of Si, 1.4 Å into the amorphous Si₄O₅N₂ from interface 2, Si(001) under Si₄O₅N₂ (at Si168, which was bonded to three O and one N)", "note": "In HSE06 these atoms have left their sites in the clean stack, by up to 2.0 Å: in charge +2, −1 and −2, O225. The energies and levels of such a charge include that rearrangement. In HSE06's charge −1 and −2 the defect's rebonding has left Si16 short of a bond, about 7 Å away and 2.0 Å into the Si from interface 2, Si(001) under Si₄O₅N₂. A carrier on such an atom counts as staying at the defect, but the place given and the model of the images don't follow it there. ", "HSE06": 5.32, "r²SCAN": 5.11}]}, {"quantity": "the level −1/−2, in eV over the valence edge of Si"}, {"quantity": "the formation energy of charge −2, in eV, with atoms exchanged with their elements and the Fermi level at the valence edge of Si"}]}